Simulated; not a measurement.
{"defect": "interstitial O", "place": "2.4 Å into the Al₀.₂₅Ga₀.₇₅N from interface 2, the N face, (000-1), of Al₀.₂₅Ga₀.₇₅N under SiO₂", "stack": "SiO₂ on the polar faces of Al₀.₂₅Ga₀.₇₅N", "series": ["interstitial O in a stack of SiO₂ on the polar faces of Al₀.₂₅Ga₀.₇₅N, by its depth at interface 2, the N face, (000-1), of Al₀.₂₅Ga₀.₇₅N under SiO₂"], "model": "The clean cell has 266 atoms and is 11.5 × 11.5 Å in the plane. It repeats 12 Å of Al₀.₂₅Ga₀.₇₅N and 13 Å of amorphous SiO₂, with no vacuum. In the plane the Al₀.₂₅Ga₀.₇₅N has r²SCAN's lattice constant of GaN (a = 3.184 Å). About a quarter of each plane's cations are Al, at random, but its band edges are an ordered alloy's. The film is one small, fully bonded network of about 2.3 g/cm³, which stands in for the glass. Interface 1 has nine Ga–O and three Al–O bonds to the film. Interface 2 has seven N–Si and four N–Ga bonds to the film, with four Ga atoms in the film beside it. Both faces' bonding was chosen by counting electrons, to fill every bond and to offset the crystal's polarisation. The cell has one threefold Al atom and three threefold O atoms. The cell began with the bonds of a model of SiO₂ on the polar faces of GaN. That is one of 48 networks that were annealed by switching bonds under a model of springs, with six H atoms on chosen sorts of site. The learned potential PET-MAD relaxed the lowest, and r²SCAN chose among eight for a low energy, a clean gap, a small field in the channel and a usual density. The cell was aged until 47 anneals and pushes with PET-MAD proposed nothing that r²SCAN put 0.01 eV lower. r²SCAN then relaxed its atoms and its period. A real interface has many local structures, and this is only one.", "method": "Plane-wave PAW DFT in our DFT code, with waves that fade out about a cutoff of 510 eV and end at 561, the one k-point (¼, ¼, ¼) and 0.01 eV of Gaussian smearing. The meta-GGA r²SCAN and the screened hybrid HSE06 each relaxed all the atoms, at a fixed lattice. The learned potential PET-MAD, which knows no charge, relaxed 80 starts near this site and proposed 32 forms. Rough neutral single points, and then the relaxed states' orbitals, suggested which charges could be stable with the Fermi level between about -0.3 and 4.0 eV on HSE06's scale below. No charge past ±4 was tried, nor past ±2 in a cell that differs from the clean one only by an O atom or an added H. r²SCAN relaxed the likeliest forms, and some that were built by rule, with the charge +2, +1, 0, −1 or −2. In each charge that it held, it also relaxed any new form among the lowest two that another learned potential found from those forms and 32 or more distortions. That search had two rounds, whose starts and forms are counted together, repeats included. The second had more and other distortions, and handed up to twice as many forms to r²SCAN. HSE06 relaxed the lowest of them and further starts, with the charge +2, +1, 0, −1 or −2. Each charge's lowest state was then solved again, in every functional, with a free spin and a search for lower electronic states. A charge counts only if it stays at the defect. Its periodic images are removed by this study's own solution of Komsa and Pasquarello's model, with a Gaussian charge and a fitted dipole between layers of calculated permittivity, lined up at the far atoms. As a check, HSE06 relaxed each state again in a cell of twice the area, without that search. A layer's band edges are calculated apart, in the same functional on a k-mesh, and lined up by the potential at its inner atoms. They are the bulk material's, and lack a thin layer's confinement, though a monolayer's are those of the lone sheet. A crystal's have r²SCAN's shift from spin–orbit coupling, which nothing else has, and a glass's lie in the tails of its bands. No energy has vibrations or temperature.", "known_errors": "Against 10 measured levels of dangling bonds at Si and SiC under SiO₂, HSE06 was 0.58 eV off on average (28% of the gap). That failed our check, as it did no better between like cases than predicting no change. On Si its +1/0 levels were on average 0.31 eV too low (28%), and its 0/−1 levels 0.13 eV too high (12%). On SiC those of a C adatom over a second-layer C, which may not be the measured centre, were 2.01 eV too high (62%). On the hollow site, which was tried afterwards, its +1/0 level was 0.43 eV too low (13%), and its 0/−1 level 0.92 eV too high (28%). Against 46 measured levels of main-group defects in bulk crystals, placed in the middle of such stacks' channels, HSE06 gave a value for 43, and was 0.13 eV off on average (7% of the gap). That missed our marks, but beat predicting no change between like cases. Against 24 measured levels of transition metals placed likewise, HSE06 was 0.18 eV off on average (13% of the gap). That passed our check. Against 9 measured levels in insulators, which are less surely assigned, HSE06 gave a value for 7, and was 0.54 eV off on average (8% of the insulator's calculated gap), mostly too low. That missed our marks, but beat predicting no change between like cases. Against 36 measured valence offsets at insulators, HSE06 was 0.73 eV off on average (36% of their size), mostly too low. That missed our marks, but beat predicting no change between like cases. HSE06's isotropic hyperfine couplings were a median of 22% from 9 measured ones. That missed our marks, but beat predicting no change between like cases. This stack's HSE06 barrier for holes from Al₀.₂₅Ga₀.₇₅N into amorphous SiO₂, at its (0001) face, is 2.27 eV (70%) under one laboratory's measurement. A 4×4 k-mesh moved r²SCAN's formation energies of seven defects by up to 0.03 eV (about 1%) in a stack on Si that is 12 Å wide, and a Si vacancy's by 0.18 eV (about 5%) in one of 11 Å. The search for forms had one round unless the method says two, and it can miss a lower one, above all in a glass. After one round, a harder search put some charge over 0.1 eV lower in r²SCAN in 18 of 70 random defects, by 0.55 eV on average (19% of those formation energies) and up to 1.3. After two, a third round did so in 8 of 50 others, by 0.47 eV on average (23% of those formation energies) and up to 1.0. A state with fewer than two unpaired electrons had our DFT code's light search for lower electronic states, and its standard one lowered none of 180 such states. In 139 defects, VASP's r²SCAN levels on the same structures differed by 0.02 eV on average (0.8% of the first layer's HSE06 gap).", "notes": ["In HSE06 these atoms have left their sites in the clean stack, by up to 2.9 Å: in charge +2 and +1, N39. The energies and levels of such a charge include that rearrangement.", "In HSE06's charge −2 the stack has rebonded well beyond the defect, and an atom over 5 Å away has moved by over 1 Å. Its energy and levels include that rearrangement.", "In HSE06's charge +2 and +1 the added atom has pushed one of the stack's own over 2 Å away. The place given is the added atom's, and the trap may lie several Å from it.", "A cell of twice the area moves HSE06's energy of charge −2 by +0.35 eV, so the values aren't converged to better than that.", "In HSE06 the far atoms' potential fits the model of charge −2 poorly, so its correction is less sure.", "In charge +1 it lies 3.6 Å into the Al₀.₂₅Ga₀.₇₅N from interface 2, the N face, (000-1), of Al₀.₂₅Ga₀.₇₅N under SiO₂."], "conventions": "Edges, levels and orbitals count from each functional's own valence edge of Al₀.₂₅Ga₀.₇₅N, where that layer comes nearest to the defect. A formation energy has the Fermi level there, and exchanges atoms with O₂ molecules. Atoms keep their numbers in the clean stack. The near atoms' places count from the defect's centre, with z across the layers. Each is at its periodic image nearest that, so a bond may cross the cell's edge. An IAO charge is an atom's charge in our DFT code's intrinsic atomic orbitals. A distortion includes any shift of whole layers against each other, which so small a cell can exaggerate.", "band_edges_eV": {"HSE06": {"Al₀.₂₅Ga₀.₇₅N": {"valence": 0.0, "conduction": 3.72}, "amorphous SiO₂": {"valence": -0.91, "conduction": 6.57}}, "HISS": {"Al₀.₂₅Ga₀.₇₅N": {"valence": 0.0, "conduction": 4.6}, "amorphous SiO₂": {"valence": -1.11, "conduction": 7.43}}, "TASK": {"Al₀.₂₅Ga₀.₇₅N": {"valence": 0.0, "conduction": 3.68}, "amorphous SiO₂": {"valence": -0.74, "conduction": 7.76}}, "r²SCAN": {"Al₀.₂₅Ga₀.₇₅N": {"valence": 0.0, "conduction": 2.9}, "amorphous SiO₂": {"valence": -0.61, "conduction": 5.76}}, "G₀W₀ from HSE06, in the bulk crystal, on HSE06's scale, with no like correction to the defect's levels": {"known_error": "G₀W₀'s edges aren't shown to be better than the hybrids'. It has no vertex terms or vibrations, its gap of Si is 1.41 eV, or 26% over the 1.12 measured at room temperature, and a start from r²SCAN made seven crystals' gaps 6 to 15% narrower.", "Al₀.₂₅Ga₀.₇₅N": {"valence": -0.83, "conduction": 3.65}}}, "lowest held charges as the Fermi level rises through the gap of Al₀.₂₅Ga₀.₇₅N": {"HSE06": ["+2", "0", "−2"], "HISS": ["+2", "0", "−2"], "TASK": ["+2", "0", "−2"], "r²SCAN": ["+2", "0", "−2"]}, "charge_transition_levels": [{"charges": "+2/+1", "eV": {"HSE06": 1.65, "HISS": 2.06, "TASK": 1.31, "r²SCAN": 1.14}, "against Al₀.₂₅Ga₀.₇₅N": {"in the gap": ["HSE06", "HISS", "TASK", "r²SCAN"]}, "in_HSE06": {"both_charges_can_be_the_lowest": false, "mass_weighted_distortion_angstrom_root_u": 19.1, "note": "The two charges differ in their bonds, so the distortion and any relaxation energy include that rebonding, which may have a barrier.", "from the edges of Al₀.₂₅Ga₀.₇₅N, eV": {"over_valence": 1.65, "under_conduction": 2.07}, "from the edges of amorphous SiO₂, eV": {"over_valence": 2.55, "under_conduction": 4.92}, "at the fixed atoms of charge +1": {"vertical_level_eV": 0.06, "relaxation_energy_eV": 1.59}, "eV in a cell of twice the area": 1.59}}, {"charges": "+2/0", "eV": {"HSE06": 1.55, "HISS": 1.96, "TASK": 1.23, "r²SCAN": 1.02}, "against Al₀.₂₅Ga₀.₇₅N": {"in the gap": ["HSE06", "HISS", "TASK", "r²SCAN"]}, "in_HSE06": {"both_charges_can_be_the_lowest": true, "mass_weighted_distortion_angstrom_root_u": 16.7, "note": "The two charges differ in their bonds, so the distortion and any relaxation energy include that rebonding, which may have a barrier.", "from the edges of Al₀.₂₅Ga₀.₇₅N, eV": {"over_valence": 1.55, "under_conduction": 2.17}, "from the edges of amorphous SiO₂, eV": {"over_valence": 2.45, "under_conduction": 5.02}, "eV in a cell of twice the area": 1.48}}, {"charges": "+1/0", "eV": {"HSE06": 1.45, "HISS": 1.85, "TASK": 1.14, "r²SCAN": 0.91}, "against Al₀.₂₅Ga₀.₇₅N": {"in the gap": ["HSE06", "HISS", "TASK", "r²SCAN"]}, "in_HSE06": {"both_charges_can_be_the_lowest": false, "mass_weighted_distortion_angstrom_root_u": 13.2, "note": "The two charges differ in their bonds, so the distortion and any relaxation energy include that rebonding, which may have a barrier.", "from the edges of Al₀.₂₅Ga₀.₇₅N, eV": {"over_valence": 1.45, "under_conduction": 2.27}, "from the edges of amorphous SiO₂, eV": {"over_valence": 2.35, "under_conduction": 5.12}, "at the fixed atoms of charge +1": {"vertical_level_eV": 3.06, "relaxation_energy_eV": 1.62}, "eV in a cell of twice the area": 1.38}}, {"charges": "0/−1", "eV": {"HSE06": 2.99, "HISS": 3.32, "TASK": 2.28, "r²SCAN": 2.19}, "against Al₀.₂₅Ga₀.₇₅N": {"in the gap": ["HSE06", "HISS", "TASK", "r²SCAN"]}, "in_HSE06": {"both_charges_can_be_the_lowest": false, "mass_weighted_distortion_angstrom_root_u": 10.6, "note": "The two charges differ in their bonds, so the distortion and any relaxation energy include that rebonding, which may have a barrier.", "from the edges of Al₀.₂₅Ga₀.₇₅N, eV": {"over_valence": 2.99, "under_conduction": 0.73}, "from the edges of amorphous SiO₂, eV": {"over_valence": 3.89, "under_conduction": 3.58}, "at the fixed atoms of charge −1": {"vertical_level_eV": 0.36, "relaxation_energy_eV": 2.63}, "eV in a cell of twice the area": 3.04}}, {"charges": "0/−2", "eV": {"HSE06": 2.46, "HISS": 2.83, "TASK": 1.75, "r²SCAN": 1.83}, "against Al₀.₂₅Ga₀.₇₅N": {"in the gap": ["HSE06", "HISS", "TASK", "r²SCAN"]}, "in_HSE06": {"both_charges_can_be_the_lowest": true, "mass_weighted_distortion_angstrom_root_u": 11.7, "that without the shift of the whole Al₀.₂₅Ga₀.₇₅N against the rest": 10.5, "note": "The two charges differ in their bonds, so the distortion and any relaxation energy include that rebonding, which may have a barrier.", "note_on_the_distortion": "Its largest move is O154's, about 11 Å from the defect, and may be a rearrangement of the stack's own. The atoms within 5 Å of the defect give 5.9 Å√u.", "from the edges of Al₀.₂₅Ga₀.₇₅N, eV": {"over_valence": 2.46, "under_conduction": 1.26}, "from the edges of amorphous SiO₂, eV": {"over_valence": 3.36, "under_conduction": 4.11}, "eV in a cell of twice the area": 2.64}}, {"charges": "−1/−2", "eV": {"HSE06": 1.93, "HISS": 2.33, "TASK": 1.21, "r²SCAN": 1.47}, "against Al₀.₂₅Ga₀.₇₅N": {"in the gap": ["HSE06", "HISS", "TASK", "r²SCAN"]}, "in_HSE06": {"both_charges_can_be_the_lowest": false, "mass_weighted_distortion_angstrom_root_u": 14.6, "that without the shift of the whole Al₀.₂₅Ga₀.₇₅N against the rest": 13.0, "note": "The two charges differ in their bonds, so the distortion and any relaxation energy include that rebonding, which may have a barrier.", "from the edges of Al₀.₂₅Ga₀.₇₅N, eV": {"over_valence": 1.93, "under_conduction": 1.79}, "from the edges of amorphous SiO₂, eV": {"over_valence": 2.84, "under_conduction": 4.63}, "at the fixed atoms of charge −1": {"vertical_level_eV": 4.64, "relaxation_energy_eV": 2.71}, "at the fixed atoms of charge −2": {"vertical_level_eV": 0.49, "relaxation_energy_eV": 1.44}, "eV in a cell of twice the area": 2.23}}], "U = E(q+1) + E(q−1) − 2E(q), in eV, by q": {"+1": {"HSE06": -0.2, "HISS": -0.21, "TASK": -0.16, "r²SCAN": -0.24}, "0": {"HSE06": 1.54, "HISS": 1.46, "TASK": 1.14, "r²SCAN": 1.28}, "−1": {"HSE06": -1.05, "HISS": -0.98, "TASK": -1.08, "r²SCAN": -0.72}}, "charge_states": [{"charge": "+2", "formation_energy_eV": {"HSE06": -2.58, "HISS": -3.53, "r²SCAN": -1.65}, "in_HSE06": {"net_spin_moment_mu_B": 2, "atoms": [{"atom": "O267", "bonds_angstrom": {"Al51": 1.924, "Al56": 1.94, "Ga24": 2.058, "Ga57": 2.199}, "bond_angles_degrees": [106.3, 107.4, 107.5, 110.4, 111.6, 113.6], "iao_charge": -0.77}, {"atom": "N12", "bonds_angstrom": {"N39": 1.265, "Ga19": 1.977, "Ga157": 2.275}, "bond_angles_degrees": [103.8, 120.2, 134.1], "iao_charge": -0.22, "iao_charge_in_the_clean_stack": -0.86}, {"atom": "N39", "bonds_angstrom": {"N12": 1.265, "Ga24": 1.922, "Ga17": 1.96}, "bond_angles_degrees": [115.6, 116.1, 128.4], "iao_charge": -0.35, "iao_charge_in_the_clean_stack": -0.95}, {"atom": "Ga17", "bonds_angstrom": {"N4": 1.887, "N1": 1.895, "N32": 1.904, "N39": 1.96}, "bond_angles_degrees": [100.6, 103.9, 107.1, 111.7, 115.6, 117.1], "iao_charge": 0.9, "iao_charge_in_the_clean_stack": 0.88}, {"atom": "Ga24", "bonds_angstrom": {"N6": 1.903, "N11": 1.906, "N39": 1.922, "O267": 2.058}, "bond_angles_degrees": [98.2, 100.9, 105.3, 115.0, 115.8, 119.8], "iao_charge": 0.92, "iao_charge_in_the_clean_stack": 0.83}, {"atom": "Al51", "bonds_angstrom": {"N37": 1.879, "N36": 1.88, "N66": 1.883, "O267": 1.924}, "bond_angles_degrees": [103.8, 107.5, 108.3, 110.6, 111.9, 114.1], "iao_charge": 1.1, "iao_charge_in_the_clean_stack": 1.06}, {"atom": "Al56", "bonds_angstrom": {"N71": 1.874, "N38": 1.886, "N42": 1.893, "O267": 1.94}, "bond_angles_degrees": [105.8, 106.6, 109.4, 111.3, 111.5, 112.0], "iao_charge": 1.12, "iao_charge_in_the_clean_stack": 1.07}, {"atom": "Ga57", "bonds_angstrom": {"N32": 1.904, "N72": 1.911, "N34": 1.915, "O267": 2.199}, "bond_angles_degrees": [104.6, 106.9, 107.4, 110.7, 113.2, 113.3], "iao_charge": 0.9, "iao_charge_in_the_clean_stack": 0.84}], "new_bonds_angstrom": {"N12–N39": 1.26, "Ga17–N39": 1.96, "Ga24–O267": 2.06, "Al51–O267": 1.92, "Al56–O267": 1.94, "Ga57–O267": 2.2}, "broken_bonds_angstrom": {"N12–Ga17": 2.75, "N12–Ga24": 2.73, "N39–Al51": 4.23, "N39–Al56": 4.46, "N39–Ga57": 3.16}, "largest_move_of_a_host_atom_angstrom": {"within 5 Å": 2.94, "beyond": 0.87}, "hirshfeld_spins": {"N12": 0.89, "N39": 0.61}, "hyperfine_couplings_MHz": [{"atom": "Ga24", "isotope": "Ga-69", "isotropic": 165.1, "principal_values": [152.0, 155.4, 187.8]}, {"atom": "Ga17", "isotope": "Ga-69", "isotropic": 96.9, "principal_values": [85.4, 86.4, 118.9]}, {"atom": "Ga19", "isotope": "Ga-69", "isotropic": 83.0, "principal_values": [69.6, 70.5, 108.7]}, {"atom": "N12", "isotope": "N-14", "isotropic": 18.4, "principal_values": [-9.8, 18.2, 46.7]}], "localised_orbitals": [{"eV": -0.32, "spin": "up", "filling": 1.0, "share_on_the_near_atoms": 0.4, "largest_shares": {"N39": 0.35, "N12": 0.28}}], "included_correction_for_periodic_images_eV": 0.34, "near_atoms_angstrom": {"O267": [0.59, -0.01, 0.86], "Ga24": [0.49, -0.09, -1.19], "Al51": [-1.16, -0.42, 1.54], "N6": [-1.24, -0.39, -1.92], "N39": [0.71, 1.79, -1.55], "N37": [-2.35, 0.83, 0.82], "N36": [-1.51, -2.14, 0.87], "Al56": [1.98, -1.2, 1.51], "Ga57": [1.13, 2.0, 1.57], "Al22": [-2.44, 0.9, -1.11], "N11": [1.95, -1.19, -1.73], "Ga21": [-1.61, -2.18, -1.11], "N32": [-0.23, 3.19, 0.98], "N38": [1.52, -2.92, 0.88], "Ga17": [-0.38, 3.29, -0.91], "Al23": [1.55, -2.99, -1.03], "N12": [1.68, 2.1, -2.3], "N66": [-1.08, -0.41, 3.43], "N1": [-2.1, 2.74, -1.51], "N42": [3.66, -0.64, 0.84], "N34": [2.85, 2.41, 0.86], "N71": [1.92, -1.12, 3.38], "N72": [1.12, 1.86, 3.48], "Ga19": [3.15, 2.5, -1.04], "N4": [0.2, 5.0, -1.44], "Ga157": [2.11, 1.82, -4.52]}}, "change of HSE06's formation energy in a cell of twice the area, eV": 0.12, "higher_forms_without_the_electronic_search": {"r²SCAN": [{"eV_higher": 0.37, "net_spin_moment_mu_B": 2, "new_bonds_angstrom": {"Ga21–N39": 2.0, "Ga24–O160": 2.07, "N36–N39": 1.28, "Al51–O267": 1.8, "Al56–O267": 1.86, "Ga57–O267": 1.97}, "broken_bonds_angstrom": {"Ga21–N36": 2.74, "Ga24–N39": 3.53, "N36–Al51": 2.58, "N39–Al56": 3.51, "N39–Ga57": 4.52}}, {"eV_higher": 0.76, "net_spin_moment_mu_B": 0, "new_bonds_angstrom": {"N12–N39": 1.26, "Ga17–N39": 1.94, "Ga24–O267": 2.02, "Al51–O267": 1.91, "Al56–O267": 1.93, "Ga57–O267": 2.18}, "broken_bonds_angstrom": {"N12–Ga17": 2.72, "N12–Ga24": 2.73, "N39–Al51": 4.27, "N39–Al56": 4.55, "N39–Ga57": 3.14}}, {"eV_higher": 1.01, "net_spin_moment_mu_B": 0, "new_bonds_angstrom": {"Ga21–N39": 1.97, "Ga24–O160": 2.07, "N36–N39": 1.27, "Al51–O267": 1.78, "Al56–O267": 1.85, "Ga57–O267": 1.95}, "broken_bonds_angstrom": {"Ga21–N36": 2.76, "Ga24–N39": 3.53, "N36–Al51": 2.52, "N39–Al56": 3.57, "N39–Ga57": 4.57}}, {"eV_higher": 1.19, "net_spin_moment_mu_B": 0, "new_bonds_angstrom": {"Ga24–O160": 2.07, "N36–N39": 1.27, "N39–Al50": 1.92, "Al51–O267": 1.79, "Al56–O267": 1.86, "Ga57–O267": 1.95}, "broken_bonds_angstrom": {"Ga24–N39": 4.11, "N36–Al50": 2.74, "N36–Al51": 2.6, "N39–Al56": 3.13, "N39–Ga57": 4.57}}, {"eV_higher": 2.63, "net_spin_moment_mu_B": 0, "new_bonds_angstrom": {"Ga24–O160": 2.14, "Ga24–O267": 2.16, "N39–O267": 1.33, "Ga57–O267": 2.05}, "broken_bonds_angstrom": {"Ga24–N39": 3.03, "N39–Ga57": 2.63}}]}}, {"charge": "+1", "formation_energy_eV": {"HSE06": -0.93, "HISS": -1.47, "r²SCAN": -0.51}, "in_HSE06": {"net_spin_moment_mu_B": 1, "atoms": [{"atom": "O267", "bonds_angstrom": {"Al56": 1.83, "Al51": 1.84, "Ga57": 1.938}, "bond_angles_degrees": [112.6, 116.3, 118.2], "iao_charge": -0.83}, {"atom": "N39", "bonds_angstrom": {"N36": 1.377, "Ga21": 1.87, "Al51": 1.888}, "bond_angles_degrees": [73.4, 124.9, 157.8], "iao_charge": -0.44, "iao_charge_in_the_clean_stack": -0.95}, {"atom": "Ga21", "bonds_angstrom": {"N39": 1.87, "N3": 1.914, "N5": 1.967, "N6": 1.995}, "bond_angles_degrees": [89.4, 99.7, 112.5, 114.9, 115.4, 120.1], "iao_charge": 0.87, "iao_charge_in_the_clean_stack": 0.85}, {"atom": "N36", "bonds_angstrom": {"N39": 1.377, "Al50": 1.912, "Ga48": 1.966, "Al51": 1.994}, "bond_angles_degrees": [65.2, 109.2, 114.8, 118.1, 118.8, 119.0], "iao_charge": -0.62, "iao_charge_in_the_clean_stack": -0.95}, {"atom": "Ga24", "bonds_angstrom": {"N12": 1.888, "N6": 1.927, "N11": 1.981, "O160": 2.074}, "bond_angles_degrees": [78.1, 86.4, 106.3, 118.8, 120.4, 120.8], "iao_charge": 0.93, "iao_charge_in_the_clean_stack": 0.83}, {"atom": "Al56", "bonds_angstrom": {"O267": 1.83, "N71": 1.888, "N42": 1.898, "N38": 1.923}, "bond_angles_degrees": [100.7, 109.7, 110.4, 111.0, 111.1, 113.7], "iao_charge": 1.14, "iao_charge_in_the_clean_stack": 1.07}, {"atom": "Ga57", "bonds_angstrom": {"N34": 1.915, "N72": 1.926, "N32": 1.926, "O267": 1.938}, "bond_angles_degrees": [101.0, 109.6, 109.8, 110.9, 111.8, 113.3], "iao_charge": 0.91, "iao_charge_in_the_clean_stack": 0.84}], "new_bonds_angstrom": {"Ga21–N39": 1.87, "Ga24–O160": 2.07, "N36–N39": 1.38, "Al51–O267": 1.84, "Al56–O267": 1.83, "Ga57–O267": 1.94}, "broken_bonds_angstrom": {"Ga21–N36": 2.89, "Ga24–N39": 3.26, "N39–Al56": 3.5, "N39–Ga57": 4.46}, "largest_move_of_a_host_atom_angstrom": {"within 5 Å": 2.55, "beyond": 0.42}, "hirshfeld_spins": {"N39": 0.57, "N36": 0.18}, "hyperfine_couplings_MHz": [{"atom": "Ga48", "isotope": "Ga-69", "isotropic": 107.4, "principal_values": [93.3, 94.2, 134.8]}, {"atom": "N39", "isotope": "N-14", "isotropic": 26.8, "principal_values": [-8.2, -7.0, 95.7]}, {"atom": "Ga21", "isotope": "Ga-69", "isotropic": -85.6, "principal_values": [-91.5, -84.9, -80.4]}, {"atom": "Al50", "isotope": "Al-27", "isotropic": 74.1, "principal_values": [66.4, 66.7, 89.1]}], "localised_orbitals": [{"eV": 0.11, "spin": "up", "filling": 1.0, "share_on_the_near_atoms": 0.73, "largest_shares": {"N36": 0.32, "N39": 0.27, "N66": 0.06}}, {"eV": 0.33, "spin": "down", "filling": 1.0, "share_on_the_near_atoms": 0.74, "largest_shares": {"N36": 0.31, "N39": 0.29, "N66": 0.05}}, {"eV": 2.77, "spin": "down", "filling": 0.0, "share_on_the_near_atoms": 0.75, "largest_shares": {"N39": 0.53, "N36": 0.16}}], "included_correction_for_periodic_images_eV": 0.06, "near_atoms_angstrom": {"O267": [0.72, 0.11, 1.2], "Al51": [-1.03, -0.32, 1.58], "N39": [-1.21, -1.53, 0.13], "Ga24": [0.62, 0.2, -1.95], "N6": [-1.23, -0.24, -2.26], "N37": [-2.33, 0.86, 0.84], "Al22": [-2.39, 0.88, -1.09], "Al56": [1.97, -1.18, 1.56], "Ga57": [1.15, 1.95, 1.63], "N11": [1.93, -1.27, -1.73], "N12": [1.17, 2.0, -1.83], "N36": [-1.53, -2.23, 1.27], "Ga21": [-1.57, -2.09, -1.61], "N32": [-0.18, 3.15, 0.91], "Ga17": [-0.19, 3.16, -1.06], "N38": [1.5, -2.92, 0.91], "Al23": [1.49, -2.99, -1.01], "N42": [3.67, -0.67, 0.88], "N34": [2.87, 2.4, 0.93], "Al50": [-0.15, -3.49, 1.65], "N5": [-0.18, -3.48, -1.8], "O160": [1.55, 0.17, -3.8], "N71": [1.97, -1.14, 3.45], "N72": [1.15, 1.88, 3.56], "Ga48": [-3.41, -2.74, 1.57], "N3": [-3.37, -2.72, -1.82]}}, "change of HSE06's formation energy in a cell of twice the area, eV": 0.06, "higher_forms_without_the_electronic_search": {"HSE06": [{"eV_higher": 0.07, "net_spin_moment_mu_B": 1, "new_bonds_angstrom": {"N12–N39": 1.34, "Ga17–N39": 1.9, "Ga24–O160": 2.11, "Al51–O267": 1.84, "Al56–O267": 1.84, "Ga57–O267": 1.98}, "broken_bonds_angstrom": {"N12–Ga17": 2.62, "N12–Ga24": 2.61, "N39–Al51": 4.17, "N39–Al56": 4.41, "N39–Ga57": 3.11}}], "r²SCAN": [{"eV_higher": 0.09, "net_spin_moment_mu_B": 1, "new_bonds_angstrom": {"N12–N39": 1.36, "Ga17–N39": 1.9, "Ga24–O160": 2.13, "Al51–O267": 1.84, "Al56–O267": 1.84, "Ga57–O267": 1.99}, "broken_bonds_angstrom": {"N12–Ga17": 2.62, "N12–Ga24": 2.62, "N39–Al51": 4.16, "N39–Al56": 4.39, "N39–Ga57": 3.1}}, {"eV_higher": 0.16, "net_spin_moment_mu_B": 1, "new_bonds_angstrom": {"N12–N39": 1.35, "Ga17–N39": 1.89, "Ga24–O267": 2.29, "Al51–O267": 1.89, "Al56–O267": 1.9, "Ga57–O267": 2.13}, "broken_bonds_angstrom": {"N12–Ga17": 2.73, "N12–Ga24": 2.68, "N39–Al51": 4.18, "N39–Al56": 4.42, "N39–Ga57": 3.1}}, {"eV_higher": 0.25, "net_spin_moment_mu_B": 1, "new_bonds_angstrom": {"Al22–N39": 1.88, "Ga24–O160": 2.1, "N37–N39": 1.38, "Al51–O267": 1.81, "Al56–O267": 1.81, "Ga57–O267": 1.99}, "broken_bonds_angstrom": {"Ga24–N39": 3.34, "N37–Al51": 2.84, "N39–Al56": 4.37, "N39–Ga57": 3.42}}, {"eV_higher": 0.43, "net_spin_moment_mu_B": 1, "new_bonds_angstrom": {"Ga21–N39": 1.91, "Ga24–O160": 2.1, "N36–N39": 1.35, "N39–Ga48": 1.91, "Al51–O267": 1.81, "Al56–O267": 1.86, "Ga57–O267": 1.93}, "broken_bonds_angstrom": {"Ga21–N36": 2.78, "Ga24–N39": 4.25, "N36–Ga48": 2.67, "N39–Al51": 2.58, "N39–Al56": 4.31, "N39–Ga57": 5.42}}, {"eV_higher": 0.49, "net_spin_moment_mu_B": 1, "new_bonds_angstrom": {"Ga21–N39": 1.88, "Ga24–O160": 2.09, "N36–N39": 1.38, "N39–Al50": 1.92, "Al51–O267": 1.84, "Al56–O267": 1.87, "Ga57–O267": 2.01}, "broken_bonds_angstrom": {"Ga21–N36": 2.99, "Ga24–N39": 3.74, "N39–Al51": 2.59, "N39–Al56": 3.49, "N39–Ga57": 5.03}}, {"eV_higher": 0.98, "net_spin_moment_mu_B": 1, "new_bonds_angstrom": {"N39–O267": 1.38, "Al51–O267": 1.87, "Al56–O267": 1.85}, "broken_bonds_angstrom": {"N39–Al51": 2.62, "N39–Al56": 2.74}}, {"eV_higher": 1.34, "net_spin_moment_mu_B": 1, "new_bonds_angstrom": {"Al23–O267": 1.83, "N38–O267": 1.38, "Al53–O267": 1.86}, "broken_bonds_angstrom": {"Al23–N38": 2.66, "N38–Al53": 2.67}}]}}, {"charge": "0", "formation_energy_eV": {"HSE06": 0.51, "HISS": 0.39, "r²SCAN": 0.4}, "in_HSE06": {"net_spin_moment_mu_B": 0, "atoms": [{"atom": "O267", "bonds_angstrom": {"N39": 1.452, "Ga24": 1.879, "Al51": 1.923}, "bond_angles_degrees": [68.3, 129.8, 161.6], "iao_charge": -0.54}, {"atom": "Ga24", "bonds_angstrom": {"O267": 1.879, "N12": 1.917, "N6": 1.97, "N11": 1.991}, "bond_angles_degrees": [81.6, 98.4, 104.1, 118.3, 118.4, 121.3], "iao_charge": 0.93, "iao_charge_in_the_clean_stack": 0.83}, {"atom": "N39", "bonds_angstrom": {"O267": 1.452, "Al56": 1.878, "Al51": 1.934, "Ga57": 1.936}, "bond_angles_degrees": [67.5, 110.1, 114.9, 116.3, 117.2, 119.7], "iao_charge": -0.62, "iao_charge_in_the_clean_stack": -0.95}], "new_bonds_angstrom": {"Ga24–O267": 1.88, "N39–O267": 1.45, "Al51–O267": 1.92}, "broken_bonds_angstrom": {"Ga24–N39": 3.02}, "largest_move_of_a_host_atom_angstrom": {"within 5 Å": 0.61, "beyond": 0.22}, "included_correction_for_periodic_images_eV": 0.0, "near_atoms_angstrom": {"O267": [0.0, 0.0, 0.0], "N39": [0.73, 0.1, 1.25], "Ga24": [0.61, 0.18, -1.77], "Al51": [-1.12, -0.39, 1.51], "N6": [-1.26, -0.32, -2.15], "N37": [-2.41, 0.84, 0.85], "Al22": [-2.38, 0.89, -1.07], "N36": [-1.52, -2.15, 0.88], "Ga57": [1.14, 1.96, 1.63], "Ga21": [-1.54, -2.09, -1.13], "Al56": [2.03, -1.22, 1.57], "N11": [1.99, -1.26, -1.75], "N12": [1.19, 2.0, -1.88], "N32": [-0.18, 3.17, 0.91], "Ga17": [-0.16, 3.16, -1.07], "N38": [1.54, -2.93, 0.9], "Al23": [1.55, -2.97, -1.01]}}, "change of HSE06's formation energy in a cell of twice the area, eV": -0.01, "higher_forms_without_the_electronic_search": {"HSE06": [{"eV_higher": 0.11, "net_spin_moment_mu_B": 0, "new_bonds_angstrom": {"N6–O246": 1.49, "Ga21–O267": 1.95, "Al22–O267": 1.74, "Ga24–O267": 1.91, "Al51–O267": 2.29}, "broken_bonds_angstrom": {"N6–Al22": 3.54, "N6–Ga24": 2.5}}], "r²SCAN": [{"eV_higher": 0.12, "net_spin_moment_mu_B": 0, "new_bonds_angstrom": {"N6–O246": 1.53, "Ga21–O267": 1.95, "Al22–O267": 1.74, "Ga24–O267": 1.91}, "broken_bonds_angstrom": {"N6–Al22": 3.53, "N6–Ga24": 2.49}}, {"eV_higher": 0.32, "net_spin_moment_mu_B": 0, "new_bonds_angstrom": {"Ga24–O267": 1.87, "N39–O267": 1.48, "Al56–O267": 1.92}, "broken_bonds_angstrom": {"Ga24–N39": 3.08}}, {"eV_higher": 0.43, "net_spin_moment_mu_B": 0, "new_bonds_angstrom": {"N36–O267": 1.48, "Al50–O267": 1.74, "Al51–O267": 1.89}, "broken_bonds_angstrom": {"N36–Al50": 2.93}}, {"eV_higher": 0.46, "net_spin_moment_mu_B": 0, "new_bonds_angstrom": {"Ga21–O267": 1.85, "N36–O267": 1.47, "Al50–O267": 1.9}, "broken_bonds_angstrom": {"Ga21–N36": 3.02}}, {"eV_higher": 0.54, "net_spin_moment_mu_B": 0, "new_bonds_angstrom": {"Al23–O267": 1.72, "N38–O267": 1.48, "Al56–O267": 1.85}, "broken_bonds_angstrom": {"Al23–N38": 2.89}}, {"eV_higher": 0.68, "net_spin_moment_mu_B": 0, "new_bonds_angstrom": {"N39–O267": 1.49, "Al51–O267": 1.84, "Ga57–O267": 1.83}, "broken_bonds_angstrom": {"N39–Ga57": 2.97}}, {"eV_higher": 0.99, "net_spin_moment_mu_B": 0, "new_bonds_angstrom": {"N12–N39": 1.57, "Ga17–N39": 2.08, "Ga24–O160": 2.06, "Al51–O267": 1.79, "Al56–O267": 1.79, "Ga57–O267": 2.02}, "broken_bonds_angstrom": {"N12–Ga24": 2.64, "N39–Al51": 3.55, "N39–Al56": 3.73}}]}}, {"charge": "−1", "formation_energy_eV": {"HSE06": 3.5, "HISS": 3.71, "r²SCAN": 2.59}, "in_HSE06": {"net_spin_moment_mu_B": 1, "atoms": [{"atom": "O267", "bonds_angstrom": {"Al22": 1.735, "Ga24": 1.961, "Al51": 1.992, "Ga21": 2.019}, "bond_angles_degrees": [97.5, 99.7, 101.4, 102.8, 124.2, 126.5], "iao_charge": -0.81}, {"atom": "N6", "bonds_angstrom": {"Si179": 1.738, "Ga21": 2.093, "Ga24": 2.153}, "bond_angles_degrees": [89.6, 123.7, 134.0], "iao_charge": -0.74, "iao_charge_in_the_clean_stack": -0.93}, {"atom": "Al22", "bonds_angstrom": {"O267": 1.735, "N37": 1.875, "N15": 1.878, "N1": 1.881}, "bond_angles_degrees": [84.8, 110.7, 112.2, 113.0, 116.3, 116.9], "iao_charge": 1.17, "iao_charge_in_the_clean_stack": 1.09}], "new_bonds_angstrom": {"Ga21–O267": 2.02, "Al22–O267": 1.74, "Ga24–O267": 1.96, "Al51–O267": 1.99}, "broken_bonds_angstrom": {"N6–Al22": 3.27}, "largest_move_of_a_host_atom_angstrom": {"within 5 Å": 1.08, "beyond": 0.45}, "hirshfeld_spins": {"N6": 0.69, "O246": 0.1}, "hyperfine_couplings_MHz": [{"atom": "N6", "isotope": "N-14", "isotropic": 34.2, "principal_values": [-6.0, -4.4, 113.0]}, {"atom": "O246", "isotope": "O-17", "isotropic": -47.7, "principal_values": [-86.9, -28.3, -27.9]}, {"atom": "O267", "isotope": "O-17", "isotropic": -45.1, "principal_values": [-75.8, -29.9, -29.6]}, {"atom": "Si179", "isotope": "Si-29", "isotropic": 30.9, "principal_values": [27.7, 31.6, 33.3]}], "localised_orbitals": [{"eV": 0.75, "spin": "up", "filling": 1.0, "share_on_the_near_atoms": 0.71, "largest_shares": {"N6": 0.43, "O246": 0.15, "O267": 0.15, "N37": 0.06}}, {"eV": 4.45, "spin": "down", "filling": 0.0, "share_on_the_near_atoms": 0.82, "largest_shares": {"N6": 0.61, "O246": 0.1}}], "included_correction_for_periodic_images_eV": 0.1, "near_atoms_angstrom": {"N39": [0.71, 0.08, 0.9], "Ga24": [0.58, 0.06, -1.23], "O267": [-1.29, -0.15, -0.66], "Al51": [-1.13, -0.36, 1.31], "Ga57": [1.08, 1.85, 1.56], "Al56": [1.95, -1.17, 1.51], "N12": [1.11, 1.85, -1.78], "N36": [-1.52, -2.2, 0.91], "Ga21": [-1.51, -2.09, -1.19], "Al22": [-2.54, 1.04, -0.79], "N11": [1.98, -1.29, -1.7], "N6": [-0.7, -0.88, -2.69], "N37": [-2.54, 0.99, 1.09], "Ga17": [-0.18, 3.12, -1.02], "N32": [-0.22, 3.17, 0.95], "N38": [1.53, -2.95, 0.91], "Al23": [1.56, -3.02, -0.99], "N1": [-2.06, 2.72, -1.47], "Si179": [-1.61, -0.29, -4.05], "N15": [-4.19, 0.44, -1.46]}}, "change of HSE06's formation energy in a cell of twice the area, eV": 0.05, "higher_forms_without_the_electronic_search": {"HSE06": [{"eV_higher": 0.14, "net_spin_moment_mu_B": 1, "new_bonds_angstrom": {"Al22–O267": 1.9, "Ga24–O267": 1.83, "Al51–O267": 1.89}, "broken_bonds_angstrom": {"Ga24–N39": 3.24}}], "r²SCAN": [{"eV_higher": 0.12, "net_spin_moment_mu_B": 1, "new_bonds_angstrom": {"Al22–O267": 1.91, "Ga24–O267": 1.83, "Al51–O267": 1.9}, "broken_bonds_angstrom": {"Ga24–N39": 3.25}}, {"eV_higher": 0.28, "net_spin_moment_mu_B": 1, "new_bonds_angstrom": {"Ga21–O267": 2.12, "Al22–O267": 1.84, "Ga24–O267": 1.82, "Al51–O267": 1.96}, "broken_bonds_angstrom": {"N6–Ga24": 3.34}}, {"eV_higher": 0.42, "net_spin_moment_mu_B": 1, "new_bonds_angstrom": {"Ga21–O267": 2.11, "Al22–O216": 2.08, "Al22–O267": 1.74, "Al51–O267": 1.85}, "broken_bonds_angstrom": {"Al22–N37": 3.21}}]}}, {"charge": "−2", "formation_energy_eV": {"HSE06": 5.43, "HISS": 6.04, "r²SCAN": 4.06}, "in_HSE06": {"net_spin_moment_mu_B": 0, "atoms": [{"atom": "O267", "bonds_angstrom": {"Ga24": 1.818, "Al22": 1.827, "Al51": 1.859}, "bond_angles_degrees": [99.9, 105.4, 133.5], "iao_charge": -0.87}, {"atom": "Ga24", "bonds_angstrom": {"O267": 1.818, "N12": 1.943, "N6": 1.987, "N11": 2.001}, "bond_angles_degrees": [78.9, 95.1, 112.2, 113.7, 126.3, 126.5], "iao_charge": 0.91, "iao_charge_in_the_clean_stack": 0.83}, {"atom": "N39", "bonds_angstrom": {"Al56": 1.8, "Al84": 1.878, "Al51": 1.883, "Ga57": 1.889}, "bond_angles_degrees": [91.4, 93.4, 96.3, 108.7, 123.4, 126.6], "iao_charge": -1.09, "iao_charge_in_the_clean_stack": -0.95}, {"atom": "Al84", "bonds_angstrom": {"N39": 1.878, "N66": 1.88, "N71": 1.904, "N72": 1.91}, "bond_angles_degrees": [88.4, 92.8, 92.9, 119.1, 119.9, 120.8], "iao_charge": 1.1, "iao_charge_in_the_clean_stack": 1.07}, {"atom": "N99", "bonds_angstrom": {"Al116": 1.873, "Ga111": 1.922, "Ga117": 1.933, "Al144": 2.031}, "bond_angles_degrees": [84.8, 86.0, 86.6, 114.8, 120.6, 122.9], "iao_charge": -1.0, "iao_charge_in_the_clean_stack": -0.96}, {"atom": "Al144", "bonds_angstrom": {"N126": 1.869, "N132": 1.873, "N131": 1.876, "N99": 2.031}, "bond_angles_degrees": [93.1, 93.4, 93.6, 118.3, 119.4, 121.3], "iao_charge": 1.14, "iao_charge_in_the_clean_stack": 1.19}, {"atom": "O154", "bonds_angstrom": {"Si178": 1.593, "Ga142": 1.824}, "bond_angles_degrees": [157.7], "iao_charge": -0.88, "iao_charge_in_the_clean_stack": -0.86}, {"atom": "Ga150", "bonds_angstrom": {"N135": 1.897, "N134": 1.901, "N129": 1.901}, "bond_angles_degrees": [112.7, 114.9, 116.3], "iao_charge": 0.94, "iao_charge_in_the_clean_stack": 0.94}], "new_bonds_angstrom": {"Al22–O267": 1.83, "Ga24–O267": 1.82, "N39–Al84": 1.88, "Al51–O267": 1.86, "N99–Al144": 2.03}, "broken_bonds_angstrom": {"Ga24–N39": 3.34, "Al84–N99": 2.99, "Al144–O154": 3.62, "Ga150–O243": 2.68}, "largest_move_of_a_host_atom_angstrom": {"within 5 Å": 0.8, "beyond": 1.07}, "included_correction_for_periodic_images_eV": 0.24, "near_atoms_angstrom": {"O267": [-0.55, 0.62, -0.28], "Al51": [-0.99, -0.25, 1.31], "Ga24": [0.5, 0.18, -1.7], "N39": [0.84, 0.07, 1.63], "Al22": [-2.22, 0.86, -0.98], "N36": [-1.44, -2.08, 0.79], "N6": [-1.27, -0.47, -2.32], "Ga57": [1.15, 1.93, 1.58], "N37": [-2.52, 0.89, 0.98], "N11": [1.93, -1.22, -1.72], "Ga21": [-1.54, -2.12, -1.22], "Al56": [2.09, -1.23, 1.61], "N12": [1.22, 1.97, -1.93], "Ga17": [-0.15, 3.08, -1.04], "N32": [-0.17, 3.19, 0.94], "N38": [1.59, -2.94, 0.9], "Al23": [1.55, -2.97, -1.01], "Al84": [0.72, 0.08, 3.5], "N66": [-1.09, -0.41, 3.48], "N72": [1.18, 1.93, 3.61], "N71": [2.09, -1.24, 3.54], "N99": [0.79, 0.07, 6.49], "Ga111": [-1.07, -0.39, 6.56], "Ga117": [1.17, 1.97, 6.6], "Al116": [2.11, -1.24, 6.72], "Al144": [0.74, 0.11, 8.52], "N126": [-1.04, -0.43, 8.59], "N132": [1.15, 1.94, 8.61], "N131": [2.08, -1.19, 8.68], "N135": [-4.06, 0.42, 8.68], "N134": [4.27, 1.14, 8.56], "Ga142": [-2.26, 0.9, 9.37], "N129": [-5.05, 3.46, 8.49], "Ga150": [-5.44, 1.67, 9.03], "O154": [-1.75, 0.62, 11.1], "Si178": [-0.82, 0.15, 12.3]}}, "change of HSE06's formation energy in a cell of twice the area, eV": 0.35, "higher_forms_without_the_electronic_search": {"r²SCAN": [{"eV_higher": 0.35, "net_spin_moment_mu_B": 0, "new_bonds_angstrom": {"Al22–O267": 1.83, "Ga24–O267": 1.82, "N39–Al84": 1.99, "Al51–O267": 1.88}, "broken_bonds_angstrom": {"Ga24–N39": 3.44}}, {"eV_higher": 0.76, "net_spin_moment_mu_B": 0, "new_bonds_angstrom": {"Ga21–O267": 1.91, "Ga24–O267": 1.82, "N39–Al84": 1.99, "Al51–O267": 1.85}, "broken_bonds_angstrom": {"N6–Ga21": 2.35, "Ga24–N39": 3.43}}]}}], "to_add_to_HSE06's_formation_energies_eV": {"with O from amorphous SiO₂ that is in equilibrium with the element Si": 4.29}, "agreement_of_the_functionals": {"formation_energies_of_one_sign": "5 of 5"}, "run_times": ["r²SCAN relaxation in our DFT code (266 atoms): 43 s on 16 vCPUs (AMD EPYC).", "search of the defect's forms with the learned potential PET-MAD, 2 runs (267 atoms): 268 to 330 s each on 16 vCPUs (Intel Xeon).", "r²SCAN single point with a search for lower states in our DFT code (266 atoms): 146 s on 16 vCPUs (AMD EPYC).", "r²SCAN rough single points on the proposed forms in our DFT code, 7 runs (267 atoms): 159 to 205 s each on 16 vCPUs (AMD EPYC 9755, Intel Xeon 6975P-C, Intel Xeon Platinum 8488C).", "r²SCAN relaxation in our DFT code, 42 runs (266 to 267 atoms): 11 to 32 s each on one H100.", "relaxations with a learned potential, and not DFT, 10 runs (267 atoms): 4 to 19 s each on one shared H100.", "r²SCAN single point with a search for lower states in our DFT code, 5 runs (267 atoms): 12 to 27 s each on one H100.", "HSE06 relaxation in our DFT code, 14 runs (266 to 533 atoms): 17 to 111 s each on one H100.", "HSE06 single point with a search for lower states in our DFT code (266 atoms): 35 s on one H200.", "HSE06 single point with a search for lower states in our DFT code, 11 runs (267 atoms): 38 to 170 s each on one H100.", "HISS single point with a search for lower states in our DFT code, 6 runs (266 to 267 atoms): 53 to 190 s each on one H100.", "TASK single point with a search for lower states in our DFT code, 5 runs (267 atoms): 13 to 28 s each on one H100.", "TASK single point with a search for lower states in our DFT code (266 atoms): 122 s on 16 vCPUs (AMD EPYC).", "HSE06 relaxation in our DFT code (532 atoms): 41 s on one H200."]}